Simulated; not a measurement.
{"formula": "Zr2Ni2SnSb", "space_group": "I-42d", "property": "Mössbauer parameters", "of": {"nucleus": "119Sn"}, "method": {"name": "r²SCAN", "program": "dft", "known_error": "In our tests its isomer shifts missed 27 measured ones by 0.12 mm/s on average, and its splittings were typically a quarter off, and too large for tin(II)."}, "notes": ["The parameters are for atoms at rest. Velocities are for the γ ray of 23.87 keV. The splitting has the sign of eQVzz, for the excited level's tabulated quadrupole moment Q of −132 mb (Stone, IAEA, INDC(NDS)-0833, 2021).", "The isomer shift is against CaSnO₃ or SnO₂, from the density at the nucleus by a straight line that is fitted to the measured shifts of 27 sites. How well it ranks similar crystals hasn't been tested.", "Spin–orbit coupling is left out, which can move the gradients at and beside Sn and Sb. In our tests it moved some heavy elements' by next to nothing, and Bi's in Bi₂Se₃ by over half."], "structure": {"cell": {"a": 6.109, "c": 12.228}, "sites": [["Zr", "8c", 0, 0, 0.248], ["Ni", "8d", 0.254, 0.25, 0.125], ["Sn", "4a", 0, 0, 0], ["Sb", "4b", 0, 0, 0.5]], "relaxed_in": "r²SCAN", "starting_structure": "a guess, made by putting other elements into another crystal's structure, and relaxing or resizing it with learned potentials"}, "values": {"sites": {"Sn": {"isomer_shift_mm_per_s": 1.5, "quadrupole_splitting_mm_per_s": 0.07, "Vzz_1e21_V_per_m2": -0.89, "asymmetry": 0, "Vzz_axis": "along c"}}}, "ground_state": {"method": "r²SCAN", "program": "dft", "energy_above_hull_meV_per_atom": 0, "magnetic_order": "none"}, "notes_on_the_results": {"notes": ["By Löwdin's projections, Sn's valence shell holds 1.36 s and 3.29 p electrons, of which the p orbital along the axis of Vzz holds 1.10 electrons, and the two across it 1.10 each on average. These counts move charge from anions to cations, so they compare only between sites with like neighbours, and to about 0.03 electron. In our tests an imbalance of under 0.2 electron followed the gradient poorly. In a few test crystals an s electron was worth about +3.6 mm/s of shift, and a p electron −0.4."]}, "run_times": {"this_property": ["r²SCAN single point with electric field gradients (12 atoms, 864 k-points): 20 s on 16 vCPUs (AMD EPYC).", "r²SCAN single point with electric field gradients (12 atoms, 392 k-points): 44 s on 4 vCPUs (AMD EPYC).", "r²SCAN single point (12 atoms, 392 k-points): 50 s on 4 vCPUs (AMD EPYC).", "Together these used 12 vCPU-minutes."]}}